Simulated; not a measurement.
{"formula": "BiPO4", "space_group": "P2_1/c", "property": "point defect", "of": {"defect": "Mg on Bi's site"}, "method": {"name": "HSE06 supercell at one k-point, with the atoms held where r²SCAN left them after a search in PBEsol, and corrected for its size", "program": "VASP 6.6.1, with our DFT code for the band gap and the permittivities, and pydefect 0.10.1 for the correction", "known_error": "Only two deep acceptors' levels were checked, which were 0.06 and 0.13 eV deeper than measured; it binds localised holes less deeply than our study in r²SCAN, by up to 2 eV in the widest gaps."}, "notes": ["Charges from +1 to −1 were calculated, in a supercell of 72 atoms whose images lie 9.5 Å apart. There, at one mean-value k-point, away from Γ, VASP relaxed ten defect structures with PBEsol, and then, with r²SCAN, the best at each charge that the defect held. A relaxation stops, often at its first step in the second functional, once it is predicted to gain under 4 meV more in the first or 8 meV in the second, and that gain is counted. One that runs out of steps may have up to 50 meV left. The size correction (after Kumagai and Oba) uses a static permittivity of 21 to 72 by axis.", "Only the nearest neighbours are listed, so longer bonds may be left out.", "In such a compound of Bi, HSE06's gap may be too wide as well as too narrow, and the levels' depths err with it.", "The remaining notes are on the crystal's structure and ground state.", "With spin–orbit coupling a gap in r²SCAN is usually too narrow, so it needn't be nearer the real one than the gap without."], "caution": "Some of these results are doubtful; see the notes after them.", "structure": {"cell": {"a": 6.486, "b": 6.966, "c": 8.172, "beta": 126.43}, "sites": [["Bi", "4e", 0.1979, 0.1429, 0.2858], ["P", "4e", 0.315, 0.6623, 0.2018], ["O", "4e", 0.1418, 0.6577, 0.6233], ["O", "4e", 0.1814, 0.5067, 0.2393], ["O", "4e", 0.3542, 0.6014, 0.0376], ["O", "4e", 0.4072, 0.2042, 0.1155]], "relaxed_in": "r²SCAN", "starting_structure": "a calculated one from the Materials Project"}, "values": {"host_band_gap_eV": 5.33, "stable_charges": [0, -1], "further_charges_may_be_stable": true, "transition_levels": [{"charges": "0/-1", "above_valence_band_eV": null, "below_conduction_band_eV": null}]}, "ground_state": {"method": "r²SCAN", "program": "our DFT code", "energy_above_hull_meV_per_atom": 0, "magnetic_order": "none"}, "notes_on_the_results": {"notes": ["VASP then ran HSE06 on two of the defect's structures and on the perfect cell, with the atoms held. Those are the states that were stable in r²SCAN or might become so, and the hybrid hasn't tested any other charge. The valence-band top is the perfect cell's highest level, moved by r²SCAN's step from its k-point to the true top, and the gap of 5.3 eV is HSE06's by our DFT code. These values leave out spin–orbit coupling, which narrows the ground state's gap by 0.70 eV.", "As the Fermi level rises through the gap, the defect's charge goes from 0 to −1. (0/−1) isn't settled: at a charge of 0, the study in r²SCAN, with self-interaction taken out, traps its hole, and the hybrid binds it less than that study does, and by under 0.6 eV if at all, on a structure from that study. It isn't known whether the defect can turn positive.", "Counting from the valence-band top, the study from r²SCAN's energies, in the same gap, has (0/−1) at 1.02 eV. That study's energy at a charge of 0 isn't plain r²SCAN's, whose self-interaction tends to spread a carrier. The trapped hole's energy is taken from its orbital, as calculated in the same structure without that carrier.", "At a charge of −1, it has 5 O at 2.02 to 2.25 Å, where Bi had 8 O at 2.37 to 2.70 Å (of which 3 O are now 2.76 to 3.08 Å away), and lies 0.5 Å off the site.", "With self-interaction taken out, the study in r²SCAN traps a hole 1.02 eV from the valence-band top, at a charge of 0. Methods can differ by half an eV or more on such a carrier, even on one structure.", "These further numbers aren't settled. A state at a charge of 0 isn't counted, since a carrier is bound less than in r²SCAN with its self-interaction taken out. If it is counted, then by HSE06's own states, at 0 and −1, (0/−1) lies 0.42 eV above the valence-band top.", "No starting structure put a second hole into the first one's distortion, so a state with two may lie lower than any here, which would deepen its level or add one.", "The remaining notes are on the crystal's structure and ground state.", "Without spin–orbit coupling, a wide gap in r²SCAN of an oxide of Bi is typically within about 10% of the measured edge of absorption."]}, "run_times": {"this_property": ["Our DFT code, r²SCAN single point (24 atoms, 36 k-points): 11 s on 4 vCPUs (AMD EPYC).", "Our DFT code, HSE06 single point with band energies (24 atoms, 3×3×3 k-mesh, bands at 4 k-points): 81 s on 16 vCPUs (Intel Xeon).", "Our DFT code, r²SCAN single point with band energies (24 atoms, 72 k-points, bands at 4 k-points): 9 s on 16 vCPUs (Intel Xeon).", "Our DFT code, r²SCAN DFPT Γ-point phonons, permittivity and Born charges with their ground state (24 atoms, 36 k-points, further k-points of its own for the field's response): 58 s on 16 vCPUs (AMD EPYC).", "pydefect, finite-size charge corrections, 19 runs: 2 to 4 s each on 4 vCPUs, summing to 51 s.", "Its runs, timed or not, include those on the perfect crystal, and the semilocal search for the defect's structures."]}}